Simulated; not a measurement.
{"formula": "Mg2Pt3Ga5", "space_group": "Cmc2_1", "property": "electric field gradients and quadrupole couplings", "method": {"name": "r²SCAN", "program": "dft", "known_error": "These runs use's own PAW data, which differ from the ground state's."}, "notes": ["The gradients are for atoms at rest. Vzz is the tensor's principal value of largest size. A coupling is the size of eQVzz/h, for the isotope's tabulated quadrupole moment Q (Stone, IAEA, INDC(NDS)-0833, 2021). A site's number counts its element's sites in the structure's order.", "Spin–orbit coupling is left out, which can move the gradients at and beside Pt. In our tests it moved some heavy elements' by next to nothing, and Bi's in Bi₂Se₃ by over half."], "caution": "Some of these results are doubtful; see the notes after them.", "values": {"sites": {"Mg1": {"Vzz_1e21_V_per_m2": 0.35, "asymmetry": 0.5, "isotope": "25Mg", "quadrupole_coupling_size_MHz": 1.69, "highest_NQR_line_MHz": 0.486}, "Mg2": {"Vzz_1e21_V_per_m2": 2.42, "asymmetry": 0.12, "isotope": "25Mg", "quadrupole_coupling_size_MHz": 11.6, "highest_NQR_line_MHz": 3.48}, "Pt1": {"Vzz_1e21_V_per_m2": 17.9, "asymmetry": 0.55, "Vzz_axis": "towards a neighbouring Mg"}, "Pt2": {"Vzz_1e21_V_per_m2": 11.8, "asymmetry": 0.34, "Vzz_axis": "at 72° to its shortest bond (to Ga)"}, "Pt3": {"Vzz_1e21_V_per_m2": -6.34, "asymmetry": 0.11, "Vzz_axis": "at 13° to its shortest bond (to Ga)"}, "Ga1": {"Vzz_1e21_V_per_m2": 4.43, "asymmetry": 0.99, "isotope": "69Ga", "quadrupole_coupling_size_MHz": 18.3, "highest_NQR_line_MHz": 10.5}, "Ga2": {"Vzz_1e21_V_per_m2": -1.63, "asymmetry": 0.68, "isotope": "69Ga", "quadrupole_coupling_size_MHz": 6.74, "highest_NQR_line_MHz": 3.62}, "Ga3": {"Vzz_1e21_V_per_m2": -3.57, "asymmetry": 0.77, "isotope": "69Ga", "quadrupole_coupling_size_MHz": 14.8, "highest_NQR_line_MHz": 8.07}, "Ga4": {"Vzz_1e21_V_per_m2": -4.25, "asymmetry": 0.36, "isotope": "69Ga", "quadrupole_coupling_size_MHz": 17.6, "highest_NQR_line_MHz": 8.98}, "Ga5": {"Vzz_1e21_V_per_m2": -3.34, "asymmetry": 0.95, "isotope": "69Ga", "quadrupole_coupling_size_MHz": 13.8, "highest_NQR_line_MHz": 7.88}}}, "structure": {"cell": {"a": 4.036, "b": 23.76, "c": 7.06}, "sites": [["Mg", "4a", 0, 0.0235, 0], ["Mg", "4a", 0, 0.3188, 0.1255], ["Pt", "4a", 0, 0.113, 0.7739], ["Pt", "4a", 0, 0.268, 0.6392], ["Pt", "4a", 0, 0.4554, 0.7822], ["Ga", "4a", 0, 0.0995, 0.3977], ["Ga", "4a", 0, 0.2052, 0.337], ["Ga", "4a", 0, 0.207, 0.9356], ["Ga", "4a", 0, 0.3771, 0.529], ["Ga", "4a", 0, 0.4449, 0.1541]], "relaxed_in": "r²SCAN", "starting_structure": "a calculated one from the Alexandria database"}, "ground_state": {"method": "r²SCAN", "program": "dft", "energy_above_hull_meV_per_atom": 71, "magnetic_order": "none"}, "notes_on_the_results": {"notes": ["At Pt3, a coarser mesh of k-points changes the gradient by 5%.", "By Löwdin's projections in the DFT code, Pt1's d orbitals hold 9.13 electrons, and dxy + dx²−y² − (dxz + dyz)/2 − dz² is −0.15, with z along the axis of Vzz; Pt2's d orbitals hold 9.05 electrons, and dxy + dx²−y² − (dxz + dyz)/2 − dz² is −0.06, with z along the axis of Vzz; Pt3's d orbitals hold 9.12 electrons, and dxy + dx²−y² − (dxz + dyz)/2 − dz² is +0.03, with z along the axis of Vzz. These counts move charge from anions to cations, so they compare only between sites with like neighbours, and to about 0.03 electron. A positive imbalance makes Vzz more positive, but uneven p orbitals, which aren't counted, often outweigh it.", "The gradient at Pt1, Pt2 and Pt3 is what is left of large parts that cancel.", "At Mg1, Mg2, Ga1, Ga2, Ga3, Ga4 and Ga5, a coarser mesh of k-points may change the gradient by up to a quarter, or by 0.04 × 10²¹ V/m² where it is small.", "We haven't compared a gradient at Pt1, Pt2 and Pt3 with measurement, so the known error doesn't cover it.", "Where the asymmetry is near 1, Vzz's sign and axis say little."]}, "run_times": {"this_property": ["r²SCAN single point with electric field gradients (20 atoms, 560 k-points): 4.9 min on 4 vCPUs (Intel Xeon).", "r²SCAN single point with electric field gradients on a coarser k-mesh as a check (20 atoms, 288 k-points): 96 s on 4 vCPUs (Intel Xeon).", "r²SCAN single point (20 atoms, 288 k-points): 23 s on 16 vCPUs (AMD EPYC).", "Together these used 32 vCPU-minutes."]}}